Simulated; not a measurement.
{"material": "amorphous Si₅₄N₄₆ at 2.725 g/cm³", "nominal_atomic_percent": {"N": 46.0, "Si": 54.0}, "how_its_cells_were_made": "Learned potentials (NEPs) cooled 6 melts of about 100 atoms (starting temperature 3600 to 4200 K) at 6.3 to 29 K/ps, at the stated density. Of several coolings of each, the amorphous one of lowest energy was annealed by the learned potential PET-MAD. The amorphous ones were 6 from NEP89. VASP, in r²SCAN+rVV10 without spin, then relaxed each glass's atoms at 0 K. Springs hindered gas molecules from forming while it was hot. The density is an input. So fast a quench leaves far more dangling bonds than a real film has, and the composition may really crystallise or unmix.", "cells": 6, "density": {"method": "It's an input.", "g_per_cm3": 2.73}, "pressure": {"method": "The static pressure at that density, in r²SCAN+rVV10 by our DFT code.", "known_error": "It was within 1.5 GPa of VASP's in 19 films. It depends on the quench, and isn't a prediction of a deposited film's stress.", "gpa": -2.8}, "thermal_conductivity": {"method": "Calculated by the harmonic theory of Allen and Feldman, in r²SCAN+rVV10 without spin, by our plane-wave PAW DFT code. That relaxed each cell's atoms again at its volume, to 0.003 eV/Å, and found its force constants by perturbation theory, at 500 eV and the k-point (¼, ¼, ¼). They were interpolated to 4×4×4 wavevectors, with the long-ranged forces of the Born charges. Those forces are left out in cells 3, 4 and 6, and the levels there are smeared by 0.05 eV. A mode's diffusivity sums its couplings to the others by the heat flux, and we gave that sum's delta function a Gaussian's standard deviation of 1.5 to 1.6 meV, which is four spacings of the lower half of the modes. The modes have Bose–Einstein statistics, and the structure is frozen at every temperature. Anharmonicity, the long free paths of sound waves, any electrons' heat and a film's interfaces are left out.", "known_error": "It failed its check, and can read far too low. For 17 films of silicon nitride, silicon and carbon at room temperature, it gave a median 0.7 of the measured value, and 0.4 to 1.0 for eight in ten. It told them apart no better than one constant does. Hydrogenated silicon came out at a third of the measured value, and a bulk diamond-like carbon at under a tenth. Three carbon films read 0.8 to 1.5 at room temperature, and 0.4 to 0.9 at 100 K.", "numerical_tests": "In tests on ten networks' cells, more k-points moved the value at 300 K by 1% or less, and the Born charges' forces by up to 3%. Twice the atoms raised silicon's by 11%. VASP's force constants, with our own sum, agreed within about 1% in one cell.", "cautions": ["Some of these results are doubtful; see the notes after them."], "at_300_k_w_per_m_k": 1.09, "its_standard_error_over_the_cells": 0.02, "by_cell_at_300_k_w_per_m_k": {"1": 1.08, "2": 1.07, "3": 1.04, "4": 1.06, "5": 1.17, "6": 1.11}, "thermal_diffusivity_at_300_k_mm2_per_s": 0.564, "by_temperature_w_per_m_k": {"100 K": 0.458, "150 K": 0.706, "200 K": 0.88, "250 K": 1.0, "300 K": 1.09, "400 K": 1.2, "500 K": 1.26, "600 K": 1.3}, "notes_on_the_results": {"cautions": ["In every cell, halving or doubling the Gaussian changes the value at 100 K by 14 to 18%.", "Cell 6: Its response to a field was very uneven, or off by over 10% by the program's estimate, so it was run again without the field."]}}, "minimum_thermal_conductivity": {"method": "Cahill and Pohl's formula, for comparison, with the speeds of sound from Voigt's averages of VASP's r²SCAN+rVV10 elastic constants. For those a learned potential proposed how the ions follow a strain.", "known_error": "For 17 films, the value at 300 K was a median 0.75 of the measured one, and 0.55 to 1.5 for eight in ten. It told them apart no better than one constant does.", "longitudinal_and_transverse_speeds_km_per_s": [9.18, 5.39], "at_300_k_w_per_m_k": 1.4, "at_high_temperature_w_per_m_k": 2.0}, "thermodynamics": {"method": "Our harmonic sums over the same r²SCAN+rVV10 modes of our DFT code, at constant volume.", "known_error": "They weren't checked against measurements. They leave out anharmonicity, expansion, the glass transition and the configurational entropy.", "heat_capacity_j_per_g_k": {"100 K": 0.193, "150 K": 0.352, "200 K": 0.494, "250 K": 0.612, "300 K": 0.708, "400 K": 0.846, "500 K": 0.934, "600 K": 0.991}, "vibrational_entropy_at_300_k_j_per_k_and_mole_of_atoms": 12.2, "zero_point_energy_mev_per_atom": 97.8}, "vibrations": {"method": "Our sums over the same harmonic r²SCAN+rVV10 modes and Allen–Feldman diffusivities of our DFT code, with the cells pooled. A participation ratio is 1 where all atoms share a mode's energy equally.", "known_error": "They weren't checked against measurements. In four cells of various glasses, VASP's wavenumbers agreed within about 5 cm⁻¹ (root mean square). So small a cell describes the lowest band poorly, and overstates a localised mode's participation ratio.", "columns": ["per cent of the modes", "their mean diffusivity in mm²/s", "per cent of the conductivity at 300 K", "their mean participation ratio at Γ", "per cent of the infrared intensity at Γ, by the Born charges of cells 1, 2 and 5"], "by_wavenumber_per_cm": {"0 to 100": [1.5, 2.238, 9.3, 0.1, 0.1], "100 to 200": [9.5, 0.886, 23.3, 0.38, 0.5], "200 to 300": [13.8, 0.722, 25.6, 0.49, 1.1], "300 to 400": [15.4, 0.586, 20.8, 0.49, 2.5], "400 to 500": [13.1, 0.411, 10.8, 0.44, 5.1], "500 to 600": [9.5, 0.303, 4.8, 0.35, 5.3], "600 to 700": [7.9, 0.202, 2.2, 0.28, 7.2], "700 to 800": [7.1, 0.103, 0.8, 0.14, 24.6], "800 to 900": [9.6, 0.147, 1.2, 0.18, 26.5], "900 to 1000": [8.1, 0.164, 0.9, 0.18, 18.1], "1000 to 1100": [3.8, 0.158, 0.3, 0.11, 7.8], "1100 to 1200": [0.7, 0.011, 0.0, 0.02, 0.9], "1200 to 1300": [0.1, 0.002, 0.0, 0.02, 0.2]}}, "dielectric_response": {"method": "Perturbation theory in r²SCAN+rVV10 by our DFT code, on a shifted 2×2×2 mesh, with the ions' part from the harmonic modes at Γ. One soft mode can dominate that part in a cell, so these are medians over cells 1, 2 and 5.", "known_error": "These weren't checked against measurements, and defect levels in a quenched cell's gap can inflate them. In 16 cells the electronic constant was a median 7% above that of a method in VASP, and the static one 11%.", "electronic_dielectric_constant": 6.89, "static_dielectric_constant": 11.0, "mean_born_charges_e": {"N": -2.84, "Si": 2.42}}, "run_times": ["r²SCAN+rVV10 relaxation, perturbation theory with a field and Allen–Feldman sums in our DFT code, 4 runs (100 atoms): 456 to 761 s each on 16 vCPUs (AMD EPYC).", "r²SCAN+rVV10 relaxation, perturbation theory and Allen–Feldman sums in our DFT code, 3 runs (100 atoms): 341 to 459 s each on 16 vCPUs (AMD EPYC)."]}